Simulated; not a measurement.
{"formula": "MnFeAl12", "space_group": "Amm2", "property": "relaxed structure and formation energy", "method": {"name": "r²SCAN", "program": "dft", "known_error": "On magnetic metals in our tests, it missed measured formation enthalpies by 0.08 eV per atom and volumes by 2% on average. Its competing phases and elements may have used one too. Put on one zero, their energies agreed within 0.13 meV per atom in nine of ten, but about one magnetic run in fifty ended in another state."}, "notes": ["A learned potential took the relaxation's first steps, and DFT finished it. No distortion of lower symmetry was looked for, except any that an order of spins or orbitals brings, so the crystal may be unstable against one.", "The hull is built from a list of measured and predicted phases of these elements, in the same method. Most of those were relaxed by a learned potential and then loosely by DFT, which in a few left the potential's cell as it was.", "In our tests the cohesive energies of 22 transition metals missed by 0.4 eV per atom on average, and a compound carries its elements' errors in proportion.", "The states at the Fermi level are averaged over about 0.1 eV.", "A label such as Al1 counts that element's sites, in the structure's order.", "The formation energy is relative to antiferromagnetic δ-Mn (lower in r²SCAN than its usual form), ferromagnetic bcc Fe and fcc Al.", "Our list of phases has no other structure of this formula, so none was compared.", "The relaxed crystal is itself among the listed phases, one from the Materials Project.", "r²SCAN puts the magnetic metals Cr, Fe and Co too low in energy beside many of their compounds, so one that has been made can seem unstable, most of all where that element is among its competing phases. In our tests, the formation energies of CoSb, Co₂P, Zr₂Co, HfCo₂, FeGe, FeSi and Cr₃Si lay about 0.1 to 0.2 eV per atom above measured ones, but those of Pt's alloys with Cr or Fe (CrPt₃, FePt, FePt₃ and Fe₃Pt) lay about as far below.", "r²SCAN can give a metal moments that are too large, or that the real one lacks, and can choose the wrong order."], "values": {"formation_energy_eV_per_atom": -0.125, "energy_above_hull_meV_per_atom": 8, "cohesive_energy_eV_per_atom": 3.77, "band_gap_eV": 0.0, "states_at_fermi_level_per_eV_per_atom": 0.24, "unenhanced_sommerfeld_coefficient_mJ_per_K2_per_mol_of_atoms": 0.57, "density_g_per_cm3": 3.47, "volume_Å3_per_atom": 14.86, "magnetic_order": "antiferromagnetic", "kind_of_order_is_decided_in_this_method": true, "net_moment_μB_per_formula_unit": 0.0, "dimensions_of_bonding": 3, "is_polar": true, "nearest_neighbours_Å": {"Fe–Al": 2.4, "Mn–Al": 2.42}, "neighbours": {"Mn": "10 Al at 2.42 to 2.61 Å", "Fe": "10 Al at 2.40 to 2.60 Å", "Al1": "1 Mn at 2.42 Å and 10 Al at 2.54 to 2.95 Å", "Al2": "1 Fe at 2.40 Å and 10 Al at 2.54 to 2.97 Å", "Al3": "2 Mn at 2.50 and 2.61 Å and 9 Al at 2.72 to 2.95 Å", "Al4": "2 Fe at 2.51 and 2.60 Å and 9 Al at 2.72 to 2.97 Å", "Al5": "1 Fe at 2.54 Å, 1 Mn at 2.56 Å and 9 Al at 2.61 to 2.88 Å"}, "lowest_mixture_of_other_formulas": [{"formula": "Al", "share_of_atoms": 0.387}, {"formula": "Mn3Al10", "space_group": "P6_3/mmc", "share_of_atoms": 0.309, "formation_energy_eV_per_atom": -0.214, "structure_is_from": "the Materials Project"}, {"formula": "Fe4Al13", "space_group": "C2/m", "share_of_atoms": 0.304, "formation_energy_eV_per_atom": -0.221, "structure_is_from": "the Materials Project"}], "energy_above_that_mixture_meV_per_atom": 8}, "structure": {"cell": {"a": 8.72, "b": 7.449, "c": 6.405}, "sites": [["Mn", "2a", 0, 0, 0], ["Fe", "2b", 0.5, 0, 0.0773], ["Al", "4c", 0.1507, 0, 0.6819], ["Al", "4c", 0.3488, 0, 0.3909], ["Al", "4d", 0, 0.1827, 0.3279], ["Al", "4e", 0.5, 0.1828, 0.7484], ["Al", "8f", 0.2513, 0.1752, 0.0359]], "relaxed_in": "r²SCAN", "before_relaxation": {"source": "a calculated one from the Materials Project", "space_group": "Amm2", "cell": {"a": 8.707, "b": 7.424, "c": 6.39}, "sites": [["Mn", "2a", 0, 0, 0], ["Fe", "2b", 0.5, 0, 0.0769], ["Al", "4c", 0.1504, 0, 0.6829], ["Al", "4c", 0.3492, 0, 0.3917], ["Al", "4d", 0, 0.183, 0.3275], ["Al", "4e", 0.5, 0.1832, 0.7485], ["Al", "8f", 0.2509, 0.1752, 0.0366]]}}, "run_times": {"relaxation_and_ground_state": ["The learned potential PET-OMat, first guess at the structure, which DFT may not use (14 atoms): 10 s on 4 vCPUs (AMD EPYC).", "r²SCAN single point (14 atoms, 48 k-points, spin-polarised): 44 s on 4 vCPUs (AMD EPYC).", "r²SCAN single point, 3 runs (spin-polarised, light settings): from 51 s (28 atoms, 108 k-points) to 2.9 min (28 atoms, 96 k-points) on 16 vCPUs (AMD EPYC), summing to 5.0 min.", "r²SCAN relaxation, 5 runs (spin-polarised): from 24 s (14 atoms, 192 k-points, 5 steps) to 64 s (28 atoms, 240 k-points, 5 steps) on 16 vCPUs (AMD EPYC), summing to 3.3 min.", "r²SCAN single point (14 atoms, 216 k-points, light settings): 9 s on 4 vCPUs (AMD EPYC).", "r²SCAN single point, 18 runs (spin-polarised): from 8 s (14 atoms, 240 k-points, light settings) to 70 s (28 atoms, 240 k-points) on 16 vCPUs (AMD EPYC), summing to 7.6 min.", "r²SCAN single point with band energies (28 atoms, 240 k-points, bands at 120 k-points, spin-polarised): 80 s on 16 vCPUs (AMD EPYC).", "Together these used 4.7 vCPU-hours."]}}